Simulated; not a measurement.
{"formula": "TmPO4", "space_group": "I4_1/amd", "property": "relaxed structure and ground state", "method": {"name": "HSEsol", "program": "our DFT code", "in_general": "The crystal is relaxed with density functional theory in our DFT code, a plane-wave PAW code, using HSEsol, a hybrid of PBEsol with a quarter of exact exchange at short range, with spin. DFT starts from a learned potential's guess (PET-MAD or PET-OMat) where that lies near the starting structure, and from the starting structure too where the guess goes far. A few collinear magnetic orders are tried wherever a moment survives, and the relaxation keeps the starting symmetry unless such an order lowers it. All this is at 0 K, for perfectly ordered crystals, without zero-point energy, spin–orbit coupling, a Hubbard U or long-range dispersion forces. Here r²SCAN relaxes each crystal first and searches its magnetic orders. HSEsol then relaxes it again on a coarser k-mesh, and its energy is corrected to the usual mesh by the change that r²SCAN shows between the two. In HSE06, where we tested it, that leaves an error of about 2 meV per atom in an insulator, and up to 20 in a metal. Where both functionals give a crystal no moments and a gap of over 0.15 eV, and r²SCAN shows that the coarser mesh displaces its structure, that is corrected in the same way.", "caveats": ["Holding 4f in the core can leave false steps in formation energy against La and Lu, which keep it in the valence. We haven't measured them in HSEsol. A frozen 4f shell overstates the lanthanides' contraction. In our r²SCAN tests against measured cells, insulators' volumes were typically 2% too large with Pr or Nd and 1 to 2% too small with Dy to Tm, against 0.5% too large with Y, La or Lu.", "HSEsol keeps HSE06's screening length, which HSE06's authors chose partly by its agreement with 13 solids' measured band gaps, and this crystal may have been among them.", "Our PAW files hold the 4f electrons of Tm in the core, as those of a trivalent ion, so its 4f moments and levels are left out unless a method treats that shell by name."]}, "notes": ["Tm is calculated as trivalent, with its 4f electrons held in the core, so their moment and levels are left out. Its PAW file is pslibrary's, regenerated by Quantum ESPRESSO 7.5's atomic code with an added f projector that was set by agreement with VASP.", "Holding 4f in the core can leave false steps in formation energy against La and Lu, which keep it in the valence. We haven't measured them in HSEsol. A frozen 4f shell overstates the lanthanides' contraction. In our r²SCAN tests against measured cells, insulators' volumes were typically 2% too large with Pr or Nd and 1 to 2% too small with Dy to Tm, against 0.5% too large with Y, La or Lu."], "values": {"volume_Å3_per_atom": 11.24, "density_g_per_cm3": 6.5, "formation_energy_eV_per_atom": -3.314, "band_gap_eV": 8.2, "least_direct_gap_eV": 8.2, "magnetic_order_without_4f_moments": "none"}, "structure": {"origin_choice": 2, "cell": {"a": 6.76, "c": 5.902}, "sites": [["Tm", "4a", 0, 0.75, 0.125], ["P", "4b", 0, 0.25, 0.375], ["O", "16h", 0, 0.0734, 0.2123]], "relaxed_in": "HSEsol", "starting_structure": "a measured one from the Crystallography Open Database", "before_relaxation": {"space_group": "I4_1/amd", "origin_choice": 2, "cell": {"a": 6.829, "c": 5.98}, "sites": [["Tm", "4a", 0, 0.75, 0.125], ["P", "4b", 0, 0.25, 0.375], ["O", "16h", 0, 0.072, 0.213]]}}, "measured": ["Measured at an unlisted temperature: a = 6.829 Å and c = 5.980 Å (Ni et al., American Mineralogist 80, 21, 1995; COD 9001659). The relaxed volume is 3.3% smaller. In the measured cell, the relaxed fractional coordinates put every atom within 0.01 Å of its measured place."], "notes_on_the_results": {"notes": ["Relaxed TmPO₄: space group I4_1/amd, 12 atoms in the primitive cell, 11.24 Å³ per atom, 6.50 g/cm³", "Neighbours: Tm has 8 O (4 at 2.25 and 4 at 2.32 Å) [distorted TmO₈ triangular dodecahedron]. P has 4 O at 1.53 Å. O has 1 P at 1.53 Å and 2 Tm at 2.25 and 2.32 Å. The shortest Tm–Tm distance is 3.69 Å.", "Formation energy: −3.314 eV per atom, from hcp Tm (space group P6_3/mmc, with weak ferromagnetic 5d moments in HSEsol), black P (space group Cmce; measured enthalpies start from red P or else from white P, which lies higher) and O₂ molecules.", "Magnetism: no moments. Tm's 4f moment is left out, since its 4f electrons are held in the core.", "r²SCAN had relaxed the crystal to 11.47 Å³ per atom.", "Band gap (HSEsol): 8.20 eV, direct, at Γ. On this structure r²SCAN's gap is 7.18 eV, and direct."]}, "run_times": {"this_calculation": ["Our DFT code, r²SCAN single point, 4 runs (12 atoms): from 4 s (3×3×3 k-mesh) to 7 s (7×7×7 k-mesh) on 4 vCPUs (AMD EPYC), summing to 24 s.", "Our DFT code, r²SCAN relaxation (12 atoms, 4×4×4 k-mesh, 6 steps): 7 s on 4 vCPUs (AMD EPYC).", "Our DFT code, HSEsol relaxation (12 atoms, 3×3×3 k-mesh, 5 steps): 60 s on 16 vCPUs (Intel Xeon).", "Our DFT code, r²SCAN single point with band energies, 2 runs (12 atoms, 4×4×4 k-mesh): 4 s (bands at 10 k-points) and 7 s (bands at 50 k-points) on 4 vCPUs (AMD EPYC).", "Our DFT code, HSEsol single point with band energies (12 atoms, 45 k-points, bands at 1 k-point): 13 s on 16 vCPUs (AMD EPYC).", "Together these used 22 vCPU-minutes."]}}